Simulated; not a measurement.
{"formula": "Ag2AlF6", "space_group": "P2_1/c", "property": "plasma frequency and Fermi velocity", "method": {"name": "r²SCAN", "program": "The DFT code and BoltzTraP2 26.3.1", "known_error": "In our tests on 28 metals, its plasma frequencies missed the measured ones by 13% in the median and were mostly too high, most of all in the magnets Fe and FeSn, at 1.7 and 2.6 times the measured."}, "notes": ["BoltzTraP2 interpolated the bands from 4812 irreducible k-points. The sums over the Fermi surface are at 300 K, without spin–orbit coupling. The plasma frequency is Drude's, unscreened. All electrons are taken to have one mean free path λ, which isn't calculated. Correlations that make electrons heavier are left out.", "These are the figures of the magnetic order that is given, and can change much with that order.", "The remaining notes are on the crystal's structure and ground state.", "Without a U, r²SCAN can turn an insulating oxide or halide with moments into a metal.", "r²SCAN can give a metal moments that are too large, or that the real one lacks, and can choose the wrong order."], "caution": "Some of these results are doubtful; see the notes after them.", "structure": {"cell": {"a": 5.518, "b": 5.588, "c": 9.699, "beta": 122.45}, "sites": [["Ag", "4e", 0.3162, 0.0843, 0.7884], ["Al", "2a", 0, 0, 0], ["F", "4e", 0.024, 0.1025, 0.1874], ["F", "4e", 0.2357, 0.7464, 0.6098], ["F", "4e", 0.3113, 0.1766, 0.053]], "relaxed_in": "r²SCAN", "starting_structure": "a calculated one from the Alexandria database"}, "values": {"plasma_frequency_eV": 0.66, "rms_fermi_velocity_1e5_m_per_s": 1.2, "resistivity_times_mean_free_path_1e-16_ohm_m2": 143, "lowest_plasma_frequency_eV": 0.18, "highest_plasma_frequency_eV": 0.89, "resistivity_times_mean_free_path_along_best_axis_1e-16_ohm_m2": 79.2, "resistivity_times_mean_free_path_along_worst_axis_1e-16_ohm_m2": null, "spin_polarisation_of_current_percent": -100}, "ground_state": {"method": "r²SCAN", "program": "dft", "energy_above_hull_meV_per_atom": 42, "magnetic_order": "ferromagnetic", "kind_of_order_is_decided_in_this_method": false}, "notes_on_the_results": {"notes": ["The plasma frequency is 0.89 eV along b, 0.68 at 9° from the normal to the bc plane and 0.18 at 9° from c, with a root mean square of 0.66.", "The resistivity times λ is 79.2 × 10⁻¹⁶ Ω m² along b, 128 at 9° from the normal to the bc plane and 1700 at 9° from c, with a harmonic mean of 143. A product of over 999 isn't given as a value, since it is only rough, and the k-mesh's noise can make it far too low.", "The mean plasma frequency is 0.00 eV for the majority spin and 0.66 eV for the minority spin, which add in squares. In these sums the two spins have 0.00 and 0.16 states per eV and atom. With one relaxation time, the current's spin polarisation is 100%, in favour of the minority spin.", "A plasma frequency under 0.2 eV may be mostly the k-mesh's noise.", "In this method it has few carriers, whose number rests on a slight overlap of the bands, so these figures are only rough.", "The remaining notes are on the crystal's structure and ground state.", "The magnetic order is undecided, since the lowest states are too close to rank with confidence."]}, "run_times": {"this_property": ["r²SCAN single point with band energies, 23 runs (18 atoms, 360 k-points, spin-polarised): from 33 s (bands at 92 k-points) to 75 s (bands at 437 k-points) on 16 vCPUs (AMD EPYC), summing to 20 min.", "BoltzTraP2, band interpolation and Boltzmann transport, 4 runs (18 atoms, 6 bands): from 2 s (92 irreducible k-points) to 11 s (1,697 irreducible k-points) on 4 vCPUs (Intel Xeon), summing to 18 s.", "BoltzTraP2, band interpolation and Boltzmann transport (18 atoms, 6 bands, 4,812 irreducible k-points): 46 s on 32 vCPUs (AMD EPYC).", "Together these used 5.6 vCPU-hours."]}}